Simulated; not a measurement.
{"material": "amorphous SiO₂/largely crystalline HfO₂ with an oxide layer of 75% In and 25% Ta", "family": "dipole layers between amorphous silica and largely crystalline hafnia", "design": {"dopant": "Ta", "codopant": "In", "share": 75}, "added_cations_1e14_per_cm2": {"In": 5.44, "Ta": 1.81}, "method": "Learned potentials made this structure. NEP89 quenched the two films, and PET-MAD relaxed them, and then, with every mass set to 25 u, melted the middle of the stack at 5000 K, held it at 3200 K for 4.5 ps, cooled it to 1400 K in 9 ps and then to 100 K, and relaxed it. r²SCAN at 500 eV (PAW, Γ point, dipole correction) then relaxed it for up to 12 steps, towards 0.12 eV/Å. Atoms tagged 0 stayed where the potentials put them, and those tagged 2 moved as one body. The undoped stacks' and crystalline oxides' values were calculated beforehand in the DFT code, with the same PAW files. A threshold shift is the vacuum step of a blank, which is the same stack with a layer of HfO₂, less this stack's.", "check_against_measurements": "This method missed its check: for six elements, differences between mean shifts were 0.32 V off, where 0.25 was allowed and predicting no change gives 0.44. That supports a large change's direction, and not its size. The other quantities are unchecked. No measured shift was compared for In.", "limits": "There is no silicon channel, gate metal or fixed charge, and the layer was put at the interface by hand. The potentials have no explicit long-range electrostatics. PET-MAD's energies favour large dipoles more than r²SCAN's do, so it probably exaggerates differences between layers. The slab's free faces can set its gap. The melt's height is fixed by an assumed volume for each oxide, which the added thickness mostly repeats.", "note": "This is one small glass. Its step scatters from glass to glass by 0.6 to 1.2 V, depending on the layer, so only the mean of many is a prediction. A state's shares are as the DFT code divides it among the atoms, and another division would give other shares.", "zero_of_the_shifts": "The blank only adds HfO₂ to HfO₂, which should shift nothing, yet its vacuum step lies 0.26 ± 0.05 V from that of the stack with no layer, for an unknown cause. So the zero of these shifts is unsure by about that much, and those from the blank were mostly more negative than the measured ones. This layer's mean shift is negative from the blank and positive from the stack with no layer, so the calculation doesn't show which way it moves a threshold.", "threshold_shift_of_all_cells_V": {"mean": -0.159, "standard_error": 0.066, "cells": 127, "mean_from_the_stack_with_no_layer": 0.106}, "r2SCAN": {"vacuum_step_hafnia_less_silica_eV": -0.805, "slab_gap_eV": 3.277, "highest_filled_state_shares": {"Si": 0.0, "O": 0.95, "Hf": 0.05, "In": 0.0, "Ta": 0.0}, "lowest_empty_state_shares": {"Si": 0.02, "O": 0.55, "Hf": 0.08, "In": 0.34, "Ta": 0.02}, "threshold_shift_V": -0.588, "largest_force_left_eV_per_angstrom": 0.103, "dopants": {"In": {"effective_coordination_number": 4.84, "oxygen_bond_angstrom": 2.126, "share_of_its_oxygens_on_Si": 0.24, "share_of_its_oxygens_on_Hf": 0.6}, "Ta": {"effective_coordination_number": 4.6, "oxygen_bond_angstrom": 1.911, "share_of_its_oxygens_on_Si": 0.2, "share_of_its_oxygens_on_Hf": 0.4}}, "Si_O_Si_bridges": 44, "oxygens_on_one_Si": 8, "O_O_bonds": 0}, "structure_from_the_learned_potentials": {"cell_angstrom": [10.5, 10.5, 29.0], "elements": "Si O O O O O O O O O Si Si O Si O O O O O Si O O Si Si Si O O Si O O O O O Si Si Si Si O O O Si O Si O O Si O Si O O O O O O O Si Si O O Si O Si Si O O Si O O O O O Si Hf Hf O Hf Hf O O O Hf O Hf O O O O O O O O O O O Hf Hf O O O O O O O O O O O Hf O O O Hf O Hf Hf O Hf O O Hf O Hf Hf O O Hf O O Hf O O Hf Hf O Hf O O O Hf O Hf O O Hf In O O In O In O O O O O In O O Ta Ta O O In O In O", "tags": "0100100000001111101000011001101000111101010101101010101100100110000111101112121222122222222111221122211212211212121112121222111221112121111212211111111111111111111111", "positions_angstrom": [[1.001, 0.464, 6.205], [0.662, 9.093, 9.893], [0.733, 9.462, 5.578], [10.414, 1.648, 5.863], [1.543, 0.894, 14.863], [9.079, 9.995, 8.542], [3.467, 5.588, 7.417], [7.79, 6.24, 5.217], [2.524, 7.428, 5.592], [0.857, 7.606, 7.53], [3.625, 1.691, 6.668], [9.263, 5.832, 5.799], [8.115, 0.777, 12.268], [0.862, 2.279, 14.35], [6.271, 2.625, 12.245], [8.65, 3.421, 12.115], [7.118, 5.525, 12.297], [1.061, 4.887, 7.766], [1.457, 10.242, 12.059], [0.24, 6.236, 8.159], [2.949, 3.075, 7.155], [9.174, 3.035, 7.896], [0.988, 7.881, 5.927], [8.362, 4.912, 11.485], [2.599, 3.731, 11.044], [4.939, 6.402, 5.268], [7.831, 2.153, 5.839], [0.916, 1.226, 11.551], [0.337, 6.292, 9.738], [4.55, 7.909, 7.349], [4.816, 1.636, 10.297], [6.599, 3.22, 7.896], [0.977, 0.293, 7.81], [2.572, 4.368, 8.029], [7.756, 2.153, 11.629], [0.065, 10.359, 9.088], [0.637, 6.096, 11.308], [7.272, 9.062, 10.404], [10.41, 6.859, 5.207], [4.672, 9.582, 10.038], [3.802, 6.824, 6.384], [7.742, 2.212, 10.008], [9.294, 2.764, 6.273], [8.124, 4.713, 9.84], [5.089, 1.95, 6.001], [5.702, 8.493, 10.702], [2.966, 4.197, 9.559], [7.906, 3.385, 8.874], [2.047, 2.216, 10.961], [3.947, 0.714, 7.902], [0.338, 1.993, 12.84], [9.305, 6.053, 7.424], [10.448, 1.008, 10.258], [6.349, 5.993, 7.379], [1.62, 4.85, 11.666], [4.762, 2.131, 11.851], [7.565, 9.588, 8.872], [6.233, 4.165, 5.442], [1.343, 7.461, 11.841], [6.339, 5.727, 5.772], [6.504, 0.295, 8.647], [4.954, 0.457, 9.177], [0.614, 8.897, 11.524], [2.498, 0.951, 5.757], [7.126, 8.416, 7.854], [6.422, 2.822, 6.309], [9.533, 4.225, 5.547], [9.67, 5.783, 11.884], [5.622, 7.203, 9.7], [3.939, 3.556, 11.938], [4.212, 1.004, 12.867], [5.906, 7.376, 8.084], [1.595, 2.888, 19.686], [8.774, 2.864, 19.671], [10.068, 2.703, 15.238], [8.798, 7.094, 23.364], [5.47, 7.869, 19.559], [1.794, 8.349, 21.78], [3.3, 9.676, 20.08], [1.797, 0.374, 21.975], [3.547, 9.761, 22.264], [5.296, 8.349, 21.782], [7.152, 5.602, 17.577], [0.05, 5.945, 23.788], [3.547, 3.138, 23.735], [8.797, 5.622, 21.978], [0.047, 8.384, 23.737], [5.295, 3.098, 21.779], [7.043, 3.137, 23.734], [7.046, 8.387, 23.74], [3.548, 0.698, 23.788], [0.101, 9.518, 20.091], [3.561, 4.033, 19.983], [7.002, 9.277, 20.179], [3.547, 4.51, 22.264], [0.047, 9.759, 22.266], [1.845, 9.322, 17.772], [10.407, 8.416, 15.409], [0.048, 3.136, 23.733], [7.046, 0.697, 23.793], [1.797, 3.099, 21.779], [5.251, 6.081, 18.342], [10.462, 4.321, 20.134], [3.548, 5.947, 23.791], [4.689, 1.667, 18.499], [8.796, 8.349, 21.782], [5.299, 0.373, 21.974], [3.627, 0.007, 18.224], [7.664, 4.483, 15.622], [5.296, 5.624, 21.975], [1.554, 4.24, 18.202], [7.046, 9.76, 22.268], [7.185, 1.71, 19.875], [1.798, 7.094, 23.362], [5.715, 2.939, 19.692], [9.016, 9.343, 17.843], [8.656, 8.23, 16.186], [8.796, 0.373, 21.979], [3.769, 4.378, 16.755], [5.298, 1.844, 23.362], [7.238, 1.751, 15.788], [8.797, 1.845, 23.364], [5.296, 7.094, 23.364], [7.045, 5.948, 23.788], [6.805, 7.059, 16.228], [3.321, 0.186, 14.437], [10.452, 1.775, 20.025], [0.048, 0.697, 23.789], [1.798, 1.846, 23.362], [3.468, 7.017, 19.867], [9.208, 1.776, 17.791], [1.778, 8.182, 19.628], [7.045, 4.51, 22.264], [8.884, 4.224, 17.981], [0.048, 4.51, 22.263], [4.881, 3.284, 14.658], [7.155, 4.321, 20.17], [4.952, 8.994, 18.079], [8.741, 8.398, 19.667], [1.8, 5.624, 21.972], [10.498, 5.564, 18.436], [3.543, 8.388, 23.734], [8.796, 3.099, 21.78], [3.348, 5.438, 18.506], [0.114, 0.31, 18.384], [6.347, 3.634, 17.785], [7.372, 8.87, 14.592], [5.528, 7.786, 14.634], [3.564, 8.748, 14.848], [7.819, 9.333, 12.647], [2.304, 6.157, 15.234], [4.112, 0.666, 16.14], [7.399, 6.99, 19.142], [9.184, 6.565, 17.204], [5.77, 8.42, 12.312], [6.436, 4.417, 13.857], [2.009, 3.436, 14.399], [1.987, 1.35, 18.461], [8.55, 2.877, 16.344], [3.373, 4.69, 14.978], [4.837, 5.84, 14.266], [10.437, 7.048, 19.752], [1.772, 7.963, 16.051], [9.671, 8.793, 12.135], [5.304, 2.361, 16.49], [1.757, 6.737, 17.951]]}, "structure_after_r2SCAN": {"cell_angstrom": [10.5, 10.5, 29.0], "elements": "Si O O O O O O O O O Si Si O Si O O O O O Si O O Si Si Si O O Si O O O O O Si Si Si Si O O O Si O Si O O Si O Si O O O O O O O Si Si O O Si O Si Si O O Si O O O O O Si Hf Hf O Hf Hf O O O Hf O Hf O O O O O O O O O O O Hf Hf O O O O O O O O O O O Hf O O O Hf O Hf Hf O Hf O O Hf O Hf Hf O O Hf O O Hf O O Hf Hf O Hf O O O Hf O Hf O O Hf In O O In O In O O O O O In O O Ta Ta O O In O In O", "tags": "0100100000001111101000011001101000111101010101101010101100100110000111101112121222122222222111221122211212211212121112121222111221112121111212211111111111111111111111", "positions_angstrom": [[1.001, 0.464, 6.205], [0.762, 9.09, 9.837], [0.733, 9.462, 5.578], [10.414, 1.648, 5.863], [1.324, 0.753, 14.733], [9.079, 9.995, 8.542], [3.467, 5.588, 7.417], [7.79, 6.24, 5.217], [2.524, 7.428, 5.592], [0.857, 7.606, 7.53], [3.625, 1.691, 6.668], [9.263, 5.832, 5.799], [8.07, 0.824, 12.264], [0.714, 2.167, 14.23], [6.221, 2.654, 12.164], [8.573, 3.493, 12.11], [7.047, 5.624, 12.141], [1.061, 4.887, 7.766], [1.51, 10.245, 12.017], [0.24, 6.236, 8.159], [2.949, 3.075, 7.155], [9.174, 3.035, 7.896], [0.988, 7.881, 5.927], [8.324, 4.971, 11.436], [2.546, 3.734, 11.016], [4.939, 6.402, 5.268], [7.831, 2.153, 5.839], [0.884, 1.209, 11.478], [0.315, 6.313, 9.738], [4.55, 7.909, 7.349], [4.796, 1.669, 10.235], [6.599, 3.22, 7.896], [0.977, 0.293, 7.81], [2.572, 4.368, 8.029], [7.728, 2.197, 11.617], [0.075, 10.324, 9.06], [0.603, 6.109, 11.309], [7.226, 9.058, 10.399], [10.41, 6.859, 5.207], [4.64, 9.586, 9.992], [3.802, 6.824, 6.384], [7.762, 2.217, 9.998], [9.294, 2.764, 6.273], [8.144, 4.729, 9.795], [5.089, 1.95, 6.001], [5.64, 8.482, 10.664], [2.96, 4.214, 9.554], [7.906, 3.385, 8.874], [1.995, 2.223, 10.908], [3.947, 0.714, 7.902], [0.187, 1.923, 12.713], [9.305, 6.053, 7.424], [10.423, 0.965, 10.21], [6.349, 5.993, 7.379], [1.571, 4.847, 11.648], [4.719, 2.134, 11.796], [7.565, 9.588, 8.872], [6.233, 4.165, 5.442], [1.332, 7.466, 11.837], [6.339, 5.727, 5.772], [6.504, 0.295, 8.647], [4.952, 0.463, 9.16], [0.647, 8.899, 11.46], [2.498, 0.951, 5.757], [7.126, 8.416, 7.854], [6.422, 2.822, 6.309], [9.533, 4.225, 5.547], [9.633, 5.824, 11.879], [5.598, 7.189, 9.68], [3.884, 3.554, 11.898], [4.148, 0.957, 12.725], [5.906, 7.376, 8.084], [1.417, 2.806, 19.301], [8.566, 2.752, 19.319], [9.939, 2.654, 15.084], [8.606, 7.016, 22.976], [5.297, 7.784, 19.187], [1.603, 8.27, 21.392], [3.115, 9.611, 19.69], [1.606, 0.296, 21.587], [3.355, 9.682, 21.876], [5.105, 8.27, 21.394], [6.981, 5.477, 17.247], [-0.141, 5.866, 23.4], [3.355, 3.059, 23.347], [8.606, 5.544, 21.59], [-0.144, 8.306, 23.349], [5.104, 3.02, 21.391], [6.852, 3.058, 23.346], [6.855, 8.308, 23.352], [3.357, 0.619, 23.4], [-0.079, 9.442, 19.711], [3.374, 3.929, 19.611], [6.816, 9.193, 19.781], [3.356, 4.431, 21.876], [-0.144, 9.681, 21.878], [1.659, 9.231, 17.389], [10.206, 8.308, 15.011], [-0.144, 3.058, 23.345], [6.855, 0.619, 23.405], [1.606, 3.021, 21.391], [5.096, 5.952, 18.041], [10.289, 4.228, 19.757], [3.356, 5.868, 23.403], [4.496, 1.568, 18.113], [8.605, 8.27, 21.394], [5.108, 0.295, 21.586], [3.435, -0.1, 17.826], [7.536, 4.417, 15.327], [5.104, 5.545, 21.587], [1.386, 4.151, 17.824], [6.855, 9.681, 21.88], [6.959, 1.628, 19.584], [1.607, 7.016, 22.974], [5.51, 2.848, 19.313], [8.874, 9.24, 17.482], [8.498, 8.115, 15.86], [8.605, 0.294, 21.591], [3.612, 4.422, 16.414], [5.106, 1.766, 22.974], [7.067, 1.651, 15.337], [8.605, 1.766, 22.976], [5.105, 7.016, 22.976], [6.854, 5.869, 23.4], [6.622, 6.917, 15.858], [3.055, 0.035, 14.094], [10.27, 1.691, 19.629], [-0.144, 0.619, 23.401], [1.607, 1.768, 22.974], [3.282, 6.948, 19.51], [8.879, 1.611, 17.488], [1.592, 8.107, 19.253], [6.854, 4.432, 21.876], [8.719, 4.108, 17.658], [-0.143, 4.432, 21.875], [4.751, 3.27, 14.393], [6.948, 4.245, 19.755], [4.746, 8.861, 17.679], [8.562, 8.309, 19.302], [1.608, 5.546, 21.584], [10.325, 5.462, 18.072], [3.352, 8.309, 23.346], [8.605, 3.02, 21.392], [3.171, 5.373, 18.174], [-0.07, 0.234, 18.0], [6.248, 3.448, 17.382], [7.212, 8.89, 14.417], [5.346, 7.755, 14.363], [3.33, 8.629, 14.526], [7.818, 9.368, 12.557], [2.038, 6.041, 14.82], [3.932, 0.514, 15.756], [7.233, 6.916, 18.763], [9.001, 6.432, 16.85], [5.64, 8.411, 12.253], [6.282, 4.478, 13.647], [1.911, 3.252, 14.196], [1.805, 1.262, 18.077], [8.319, 2.763, 16.049], [3.207, 4.636, 14.641], [4.632, 5.828, 13.931], [10.264, 6.963, 19.369], [1.561, 7.835, 15.688], [9.664, 8.89, 11.955], [5.15, 2.183, 16.096], [1.581, 6.654, 17.581]]}, "run_times": ["melt and quench of 2 cells with the learned potential PET-MAD, 64 runs (166 atoms): 2,047 to 6,101 s each on 4 vCPUs (AMD EPYC, Intel Xeon).", "r²SCAN relaxation, 128 runs (166 atoms): 127 to 1,337 s each on 16 vCPUs (AMD EPYC, Intel Xeon).", "HSE06 single point, 4 runs (166 atoms): 655 to 1,292 s each on 16 vCPUs (AMD EPYC, Intel Xeon)."]}